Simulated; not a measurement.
{"material": "A free film of polar orthorhombic (Pca2₁) Hf0.5Zr0.5O2 with (001) faces, 6 layers of cations thick, at its crystal's own lattice, with 1 × (O replaced by N on the polarisation's positive face and O replaced by F on its negative one) in the cell", "series": ["A free film of polar orthorhombic (Pca2₁) Hf0.5Zr0.5O2 with (001) faces, 6 layers of cations thick, at its crystal's own lattice. What changes is what cancels the polarisation's bound charge.", "A free film of a compound in the phase polar orthorhombic (Pca2₁) with (001) faces, 6 layers of cations thick, at its crystal's own lattice, with 1 × (O replaced by N on the polarisation's positive face and O replaced by F on its negative one) in the cell. What changes is the compound."], "method": "Plane-wave PAW DFT in VASP 6.6.1, with static nuclei and a 600 eV cutoff, on a neutral periodic film of Zr6Hf6O22FN with 14 Å of vacuum and a dipole correction. It was cut from the crystal's r²SCAN+rVV10 structure (indexed on a cell of 5.249, 5.038 and 5.061 Å at 90.0°, 90.0° and 90.0°), with a face of 5.038 × 5.249 Å at 90.0°. Hf and Zr fill alternate planes, which cross the film. Energies are on a 2×2 k-mesh that is shifted off Γ. Levels are on a 2×2 one with Γ, which can miss a band's edge, and so are HSE06's energies, as differences from r²SCAN+rVV10's. One-shot HSE06 is HSE06's energy and levels on r²SCAN+rVV10's orbitals, without self-consistency. There is no vibrational energy, substrate or electrode. The learned potential PET-MAD, with an electrostatic term of ours, relaxed 798 arrangements of a face on 1 cut of the crystal, with the inside held, and then 31 whole films. It also relaxed 6 starts made from the forms that like films take at another thickness or strain, in a smaller cell or in a like compound, or from its own with Hf and Zr exchanged. With steps from PET-MAD, r²SCAN+rVV10 relaxed 3 structures, and this is the lowest that keeps the phase. The others ended +0.03 and +0.04 eV from it. No larger cell was searched, and no other phase unless this film or a like one fell into it. Every atom was free, with no symmetry. The other functionals' values are single points on that structure and on its crystal's. By our own marks, a film keeps its phase if at most a twentieth of its middle layers' bonds break, as few are new, and as vectors they lie within 0.35 Å of the crystal's on average. A bond that moves by over 1.2 Å counts as broken.", "known_errors": ["We have no measured energy for this sort of ending.", "The crystals' ionisation energies in HSE06, one-shot or self-consistent, against 9 from photoemission on oxides and GaN: 7% off on average (our mark is 10%), and 3 are too large in size; the changes between them are 71% off (mark 50%), and 24 of 27 go the right way. This missed our marks.", "A search with twice the effort, from another seed, found a lower form, by over 0.02 J/m², in 3 of 34 films with an ending or moved ions that keep their phase. The largest gain was 0.09 J/m², or 8% of their mean surface energy.", "The records give the forms so found, but a film with no such start may have missed as much.", "In PBEsol, Quantum ESPRESSO's energies for each area differ from VASP's by 1.1% on average, in 82 of our bare films.", "On average over the 306 of our bare Hf0.5Zr0.5O2 films that had both, one-shot HSE06 differs from self-consistent HSE06 by 0.2% in the energy for each area, +0.05 eV (+0.6%) in the ionisation energy and +0.13 eV (+2.4%) in the gap."], "doubts": ["Some of these results are doubtful; see the notes after them."], "thickness_at_the_crystal's_density_nm": 1.52, "r²SCAN+rVV10_phase": "Of the 42 bonds that its middle has as cut, it has broken 0, and it has made 0 new. As vectors they lie 0.07 Å from the crystal's. The coordination there is 6.8. So it keeps its phase.", "energies": {"about": "The film's energy over that of its crystal and the gases, for the area of its two faces, so it's their mean. The cell takes up 1 HF and 1 NH3 and gives off 2 H2O, as free molecules at 0 K.", "surface_energy_J_per_m2": {"r²SCAN+rVV10": 2.543, "r²SCAN": 2.294, "PBEsol": 2.115, "LDA": 2.359, "one-shot HSE06": 2.122, "HSE06": 2.12, "spread_as_percent_of_the_main_value": 17}, "the_compound's_usual_phase": "monoclinic (P2₁/c)", "the_film's_energy_over_that_phase's_crystal_and_the_gases_meV_per_cation": {"r²SCAN+rVV10": 738.8, "r²SCAN": 686.4, "PBEsol": 637.5, "LDA": 692.7, "one-shot HSE06": 650.6, "HSE06": 650.3}, "its_own_crystal's_part_of_that_meV_per_cation": {"r²SCAN+rVV10": 39.3, "r²SCAN": 55.3, "PBEsol": 55.8, "LDA": 43.9, "one-shot HSE06": 66.7, "HSE06": 67.1}, "energy_of_the_change_from_the_bare_film_eV": {"for": "each pair of charges", "r²SCAN+rVV10": 2.52, "r²SCAN": 2.71, "PBEsol": 2.311, "LDA": 2.072, "one-shot HSE06": 2.676, "HSE06": 2.677, "methods_agree_on_the_sign": "yes"}}, "r²SCAN+rVV10_stress": {"about": "The film's stress beyond its crystal's, as the mean of its two faces. It's positive where a face would shrink, and x is along the cell's first axis.", "surface_stress_N_per_m": {"xx": -0.35, "yy": -1.35, "xy": 0.32}}, "r²SCAN+rVV10_polarisation": {"the_crystal's_bound_charge_by_formal_charges": "0.91 e on each face of the cell (55 μC/cm²), positive on the bottom", "opposite_charge_of_the_moved_ions_e": 1, "cations'_mean_shift_against_the_anions_along_x_y_and_the_normal_A": {"in_the_crystal": [0.0, 0.0, -0.289], "in_the_film's_middle": [0.005, -0.003, -0.312]}, "about_that_shift": "The film's is the crystal's, plus the mean change in each middle cation's offset from the centre of the 8 anions that are its nearest in the unstrained crystal.", "that_shift_in_the_middle_along_the_crystal's_as_percent_of_it": 108}, "levels_eV": {"the_top's_vacuum_over_the_bottom's": {"r²SCAN+rVV10": -0.43, "r²SCAN": -0.43, "PBEsol": -0.36, "LDA": -0.35, "HSE06": -0.56}, "about_the_edges": "Against the vacuum beside each face. The film's own edges are its last filled and first empty levels, wherever in the film they lie. The crystal's edges are those of the bulk, placed by the mean potential at the middle layers' cations, so they leave out surface states and confinement.", "the_film's_own_edges": {"r²SCAN+rVV10": {"top": {"ionisation_energy": 6.94, "electron_affinity": 3.41}, "bottom": {"ionisation_energy": 7.39, "electron_affinity": 3.87}, "gap": 3.53}, "one-shot HSE06": {"top": {"ionisation_energy": 7.55, "electron_affinity": 3.01}, "bottom": {"ionisation_energy": 8.0, "electron_affinity": 3.46}, "gap": 4.54}, "HSE06": {"top": {"ionisation_energy": 7.46, "electron_affinity": 3.0}, "bottom": {"ionisation_energy": 8.02, "electron_affinity": 3.56}, "gap": 4.47}}, "the_crystal's_edges": {"r²SCAN+rVV10": {"top": {"ionisation_energy": 7.64, "electron_affinity": 3.06}, "bottom": {"ionisation_energy": 8.1, "electron_affinity": 3.51}, "gap": 4.58}, "one-shot HSE06": {"top": {"ionisation_energy": 8.4, "electron_affinity": 2.57}, "bottom": {"ionisation_energy": 8.85, "electron_affinity": 3.02}, "gap": 5.83}, "HSE06": {"top": {"ionisation_energy": 8.35, "electron_affinity": 2.62}, "bottom": {"ionisation_energy": 8.91, "electron_affinity": 3.18}, "gap": 5.73}}}, "r²SCAN+rVV10_structure": {"about": "Coordinations are Hoppe's effective ones, with their weighted bond lengths. An anion's charge is Bader's, with its hydrogens'. A face's anions are those down to 1.2 Å under its outer layer of cations.", "space_group_within_0.05_A": "P1", "its_cut_leaves_two_like_faces": false, "the_crystal": {"coordination": 6.8, "bond_A": 2.139, "bader_charge_e": 2.67, "anions": ["4 O on 3 cations at 2.11 Å, -1.33 e", "4 O on 4 cations at 2.18 Å, -1.34 e"]}, "layers_of_cations_from_the_top": {"coordination": [5.8, 6.7, 6.8, 6.7, 6.7, 5.0], "bond_A": [2.095, 2.141, 2.141, 2.141, 2.135, 2.068], "bader_charge_e": [2.64, 2.67, 2.67, 2.67, 2.6, 2.51]}, "spacings_between_them_A": [2.504, 2.543, 2.509, 2.569, 2.205], "their_changes_from_the_crystal's_percent": [-1.0, 0.5, -0.9, 1.5, -12.9], "each_face's_anions_and_any_foreign_ones_inside": {"top": ["1 F on 2 cations at 2.14 Å, -0.77 e", "1 O on 2 cations at 1.99 Å, -1.20 e", "2 O on 3 cations at 2.17 Å, -1.35 e"], "bottom": ["2 O on 2 cations at 1.97 Å, -1.23 e", "2 O on 4 cations at 2.20 Å, -1.37 e"], "inside": ["1 N on 4 cations at 2.12 Å, -1.66 e"]}, "cell_A": [[5.038, 0.0, 0.0], [-0.002, 5.249, 0.0], [0.0, 0.0, 28.7]], "fractional_positions": {"F": "0.4815 0.2806 0.7559", "O": "0.5068 0.7859 0.7526; 0.9232 0.3708 0.6943; 0.0554 0.8680 0.6902; 0.4516 0.2398 0.6689; 0.5349 0.7470 0.6660; 0.0782 0.6342 0.6022; 0.9246 0.1327 0.6016; 0.4598 0.2672 0.5812; 0.5412 0.7717 0.5804; 0.9218 0.3774 0.5150; 0.0738 0.8779 0.5140; 0.5422 0.7446 0.4926; 0.4579 0.2400 0.4924; 0.0843 0.6314 0.4273; 0.9232 0.1317 0.4268; 0.5474 0.7695 0.4044; 0.4551 0.2653 0.4034; 0.0183 0.8268 0.3385; 0.5189 0.7943 0.3129; 0.4857 0.2849 0.3107; 0.0991 0.7241 0.2512; 0.9273 0.2234 0.2441", "Zr": "0.2921 0.5527 0.7128; 0.7446 0.4680 0.6259; 0.2713 0.5370 0.5363; 0.7403 0.4741 0.4487; 0.2878 0.5466 0.3586; 0.8146 0.5251 0.2797", "Hf": "0.7012 0.0242 0.7115; 0.2641 0.9735 0.6239; 0.7282 0.0375 0.5363; 0.2656 0.9703 0.4490; 0.7121 0.0552 0.3600; 0.1819 0.0460 0.2853", "N": "0.9853 0.3192 0.3336"}}, "notes_on_the_results": {"doubts": ["The bare film leaves this phase, so the energy of the change from it includes that, and is only rough. "]}, "run_times": ["a crystal's r²SCAN+rVV10 relaxation in VASP, with steps from PET-MAD, 2 runs (12 atoms): 219 to 255 s each on 16 vCPUs (AMD EPYC).", "a search of the faces with the learned potential PET-MAD, 5 runs (36 atoms): 176 to 459 s each on 16 vCPUs (AMD EPYC).", "a film's r²SCAN+rVV10 relaxation in VASP, with steps from PET-MAD, 13 runs (36 atoms): 726 to 4,136 s each on 16 vCPUs (AMD EPYC, Intel Xeon).", "relaxations with the learned potential PET-MAD, 5 runs (36 atoms): 25 to 91 s each on 8 vCPUs (AMD EPYC, Intel Xeon).", "a film's single points in VASP, in r²SCAN+rVV10, r²SCAN, PBEsol and the LDA, with Bader's charges by critic2, 2 runs (36 atoms): 465 to 469 s each on 16 vCPUs (Intel Xeon).", "a film's one-shot HSE06 single point in VASP, after one in r²SCAN+rVV10, 2 runs (36 atoms): 315 to 390 s each on 16 vCPUs (AMD EPYC, Intel Xeon).", "a film's HSE06 single point in VASP, after one in r²SCAN+rVV10, 2 runs (36 atoms): 2,094 to 2,904 s each on 32 vCPUs (AMD EPYC).", "a crystal's single points in VASP, in r²SCAN+rVV10, r²SCAN, PBEsol and the LDA, with Bader's charges by critic2 (12 atoms): 192 s on 8 vCPUs (AMD EPYC).", "a crystal's one-shot HSE06 single point in VASP, after one in r²SCAN+rVV10, 3 runs (12 atoms): 125 to 210 s each on 8 vCPUs (AMD EPYC).", "a crystal's HSE06 single point in VASP, after one in r²SCAN+rVV10 (12 atoms): 576 s on 16 vCPUs (Intel Xeon).", "a crystal's single points in VASP, in r²SCAN+rVV10, r²SCAN, PBEsol and the LDA, with Bader's charges by critic2, 2 runs (12 atoms): 215 to 322 s each on 16 vCPUs (AMD EPYC).", "a crystal's HSE06 single point in VASP, after one in r²SCAN+rVV10, 2 runs (12 atoms): 929 to 1,308 s each on 32 vCPUs (AMD EPYC).", "a molecule's r²SCAN+rVV10 relaxation in VASP, and its single points in the other functionals, 3 runs (2 to 4 atoms): 344 to 496 s each on 16 vCPUs (AMD EPYC, Intel Xeon)."]}